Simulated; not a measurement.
{"material": "amorphous Zn₀.₉Ga₀.₁O₁.₀₅ on 4H-SiC", "family": "amorphous insulators on GaN and silicon carbide", "design": {"channel": "4H-SiC", "host": "Zn", "guest": "Ga", "share": 0.1, "nitrogen": 0}, "what": "one periodic stack of partly crystallised Zn₀.₉Ga₀.₁O₁.₀₅ and 4H-SiC(0001), with two interfaces", "formula": "Ga6Zn57C120H24O78Si120", "method": "Quenched from the melt with the learned potential PET-MAD, and partly relaxed in r²SCAN with the channel's inner planes held. The barriers use this stack's line-up, HSE06 edges for the channel, and dielectric-dependent PBE0 edges for the vibrating glass. The channel is two mirrored halves, whose backs are capped with hydrogen and face each other across a gap.", "check_against_measurements": {"summary": "Barriers for holes were compared with 18 photoemission values from three groups, mostly of simple oxides on GaN. A change of insulator within one group's values was 0.63 eV off, against 1.03 eV for predicting no change, but among the metal oxides alone it was hardly better than predicting no change. Barriers for electrons failed the same check (1.6 eV off, no better than no change), and oxynitrides, the interface's own dipole and the other properties are unchecked.", "properties": {"barrier for holes": {"bar": "missed, with an error in a change of 0.63 eV, where 0.5 was allowed and predicting no change gives 1.03", "least_change_taken_as_resolved": "0.65 eV"}}, "failed": {"barrier for electrons": "an error in a change of 1.63 eV, against a bar of 0.50 and 1.60 for predicting no change"}}, "known_limit": "Against 12 measured cases on GaN and SiC, ten of this method's conduction edges were within about 0.8 eV, as often high as low. MgO's was about 3 eV too low, and that of an oxide of Al and Ti 1.5 eV too high. So a change in the barrier for electrons between insulators was no better than predicting none.", "caveats": ["By our own rule, a cell is partly crystallised if its cations' strongest Bragg peak is over half a perfect crystal's. Glassy ones have 0.15 to 0.4 of it, and some lie between.", "The hybrid's gaps of these glasses can miss those of real films by about 2 eV either way. Silica's is 9.9 eV against a measured 8.9 (Afanas'ev and Stesmans, 2000), and MgO's barriers on GaN are 2.3 eV for holes and 0.1 for electrons, against a measured 1.2 and 2.8 (Supardan and colleagues, 2019)."], "quench_ps": 15.0, "partly_crystallised": true, "strongest_bragg_peak_of_the_cations": 0.533, "barriers_ev": {"electrons": -2.014, "holes": 1.861}, "r2scan_gap_at_one_k_point_ev": 1.024, "largest_force_left_ev_angstrom": 0.057, "structure_from_learned_potential": {"lattice_angstrom": [[9.228, 5.328, 0.0], [-9.228, 5.328, 0.0], [0.0, 0.0, 47.054]], "sites_fractional": [["Si", 0.0012, 0.5022, 0.5827], ["Si", 0.1692, 0.8402, 0.5827], ["Si", 0.9999, 0.0041, 0.583], ["Si", 0.1667, 0.3379, 0.5832], ["Si", 0.336, 0.6729, 0.5837], ["Si", 0.3323, 0.1709, 0.5829], ["Si", 0.5017, 0.5074, 0.5824], ["Si", 0.6659, 0.8379, 0.5823], ["Si", 0.5003, 0.0054, 0.5834], ["Si", 0.6656, 0.3388, 0.5827], ["Si", 0.8342, 0.6714, 0.5819], ["Si", 0.8335, 0.172, 0.5829], ["C", 0.1679, 0.6707, 0.57], ["C", 0.3348, 0.0053, 0.5693], ["C", 0.1662, 0.1707, 0.5695], ["C", 0.3333, 0.5045, 0.5696], ["C", 0.5003, 0.8385, 0.5693], ["C", 0.4992, 0.3382, 0.5694], ["C", 0.6679, 0.6718, 0.5688], ["C", 0.8332, 0.0042, 0.5695], ["C", 0.6668, 0.1714, 0.5695], ["C", 0.8345, 0.5036, 0.5693], ["C", 0.0013, 0.838, 0.5692], ["C", 0.0007, 0.3364, 0.5693], ["Si", 0.167, 0.6673, 0.5294], ["Si", 0.3336, 0.0009, 0.5292], ["Si", 0.1665, 0.1673, 0.5293], ["Si", 0.3331, 0.5007, 0.5293], ["Si", 0.4998, 0.8342, 0.5292], ["Si", 0.4996, 0.334, 0.5292], ["Si", 0.6667, 0.6675, 0.5289], ["Si", 0.8333, 0.0007, 0.5292], ["Si", 0.6666, 0.1673, 0.5293], ["Si", 0.8336, 0.5004, 0.5291], ["Si", 0.0003, 0.8342, 0.5291], ["Si", 0.0001, 0.3337, 0.5291], ["C", 0.1667, 0.5, 0.5156], ["C", 0.3333, 0.8333, 0.5156], ["C", 0.1667, 1.0, 0.5156], ["C", 0.3333, 0.3333, 0.5156], ["C", 0.5, 0.6667, 0.5156], ["C", 0.5, 0.1667, 0.5156], ["C", 0.6667, 0.5, 0.5156], ["C", 0.8333, 0.8333, 0.5156], ["C", 0.6667, 1.0, 0.5156], ["C", 0.8333, 0.3333, 0.5156], ["C", 0.0, 0.6667, 0.5156], ["C", 0.0, 0.1667, 0.5156], ["Si", 0.1667, 0.5, 0.4754], ["Si", 0.3333, 0.8333, 0.4754], ["Si", 0.1667, 1.0, 0.4754], ["Si", 0.3333, 0.3333, 0.4754], ["Si", 0.5, 0.6667, 0.4754], ["Si", 0.5, 0.1667, 0.4754], ["Si", 0.6667, 0.5, 0.4754], ["Si", 0.8333, 0.8333, 0.4754], ["Si", 0.6667, 1.0, 0.4754], ["Si", 0.8333, 0.3333, 0.4754], ["Si", 0.0, 0.6667, 0.4754], ["Si", 0.0, 0.1667, 0.4754], ["C", 0.1667, 0.6667, 0.462], ["C", 0.3333, 0.0, 0.462], ["C", 0.1667, 0.1667, 0.462], ["C", 0.3333, 0.5, 0.462], ["C", 0.5, 0.8333, 0.462], ["C", 0.5, 0.3333, 0.462], ["C", 0.6667, 0.6667, 0.462], ["C", 0.8333, 0.0, 0.462], ["C", 0.6667, 0.1667, 0.462], ["C", 0.8333, 0.5, 0.462], ["C", 0.0, 0.8333, 0.462], ["C", 0.0, 0.3333, 0.462], ["Si", 0.1667, 0.6667, 0.4219], ["Si", 0.3333, 0.0, 0.4219], ["Si", 0.1667, 0.1667, 0.4219], ["Si", 0.3333, 0.5, 0.4219], ["Si", 0.5, 0.8333, 0.4219], ["Si", 0.5, 0.3333, 0.4219], ["Si", 0.6667, 0.6667, 0.4219], ["Si", 0.8333, 0.0, 0.4219], ["Si", 0.6667, 0.1667, 0.4219], ["Si", 0.8333, 0.5, 0.4219], ["Si", 0.0, 0.8333, 0.4219], ["Si", 0.0, 0.3333, 0.4219], ["C", 1.0, 0.5, 0.4086], ["C", 0.1667, 0.8333, 0.4086], ["C", 0.0, 0.0, 0.4086], ["C", 0.1667, 0.3333, 0.4086], ["C", 0.3333, 0.6667, 0.4086], ["C", 0.3333, 0.1667, 0.4086], ["C", 0.5, 0.5, 0.4086], ["C", 0.6667, 0.8333, 0.4086], ["C", 0.5, 1.0, 0.4086], ["C", 0.6667, 0.3333, 0.4086], ["C", 0.8333, 0.6667, 0.4086], ["C", 0.8333, 0.1667, 0.4086], ["Si", 1.0, 0.5, 0.3684], ["Si", 0.1667, 0.8333, 0.3684], ["Si", 0.0, 0.0, 0.3684], ["Si", 0.1667, 0.3333, 0.3684], ["Si", 0.3333, 0.6667, 0.3684], ["Si", 0.3333, 0.1667, 0.3684], ["Si", 0.5, 0.5, 0.3684], ["Si", 0.6667, 0.8333, 0.3684], ["Si", 0.5, 1.0, 0.3684], ["Si", 0.6667, 0.3333, 0.3684], ["Si", 0.8333, 0.6667, 0.3684], ["Si", 0.8333, 0.1667, 0.3684], ["C", 0.1667, 0.6667, 0.355], ["C", 0.3333, 0.0, 0.355], ["C", 0.1667, 0.1667, 0.355], ["C", 0.3333, 0.5, 0.355], ["C", 0.5, 0.8333, 0.355], ["C", 0.5, 0.3333, 0.355], ["C", 0.6667, 0.6667, 0.355], ["C", 0.8333, 0.0, 0.355], ["C", 0.6667, 0.1667, 0.355], ["C", 0.8333, 0.5, 0.355], ["C", 0.0, 0.8333, 0.355], ["C", 0.0, 0.3333, 0.355], ["H", 0.1667, 0.6667, 0.3322], ["H", 0.3333, 0.0, 0.3322], ["H", 0.1667, 0.1667, 0.3322], ["H", 0.3333, 0.5, 0.3322], ["H", 0.5, 0.8333, 0.3322], ["H", 0.5, 0.3333, 0.3322], ["H", 0.6667, 0.6667, 0.3322], ["H", 0.8333, 0.0, 0.3322], ["H", 0.6667, 0.1667, 0.3322], ["H", 0.8333, 0.5, 0.3322], ["H", 0.0, 0.8333, 0.3322], ["H", 0.0, 0.3333, 0.3322], ["Si", 0.0013, 0.5008, 0.9996], ["Si", 0.1676, 0.8347, 0.9988], ["Si", 0.9991, 0.9996, 0.9999], ["Si", 0.168, 0.3342, 0.9997], ["Si", 0.3345, 0.666, 0.9992], ["Si", 0.3341, 0.1672, 0.9995], ["Si", 0.5024, 0.5012, 0.0027], ["Si", 0.6662, 0.8332, 0.002], ["Si", 0.4999, 0.9996, 0.9987], ["Si", 0.6655, 0.3334, 0.9993], ["Si", 0.8311, 0.6684, 0.9995], ["Si", 0.8331, 0.1634, 0.9983], ["C", 0.168, 0.6676, 0.0123], ["C", 0.3335, 0.0003, 0.0127], ["C", 0.1668, 0.167, 0.0128], ["C", 0.3329, 0.5004, 0.0137], ["C", 0.498, 0.8327, 0.0134], ["C", 0.4998, 0.3317, 0.0139], ["C", 0.6683, 0.668, 0.0148], ["C", 0.8342, 0.0008, 0.0136], ["C", 0.6677, 0.1666, 0.0121], ["C", 0.8341, 0.5013, 0.0126], ["C", 0.0004, 0.8332, 0.0127], ["C", 0.9994, 0.3325, 0.0124], ["Si", 0.1671, 0.6671, 0.053], ["Si", 0.3334, 0.0, 0.053], ["Si", 0.1668, 0.1667, 0.0532], ["Si", 0.3328, 0.5002, 0.0536], ["Si", 0.4991, 0.8332, 0.0534], ["Si", 0.4998, 0.3324, 0.0537], ["Si", 0.6675, 0.6671, 0.0542], ["Si", 0.8338, 0.0007, 0.0536], ["Si", 0.667, 0.1666, 0.0528], ["Si", 0.8335, 0.5002, 0.0531], ["Si", 0.0002, 0.8332, 0.0531], ["Si", 0.9995, 0.3329, 0.053], ["C", 0.1667, 0.5, 0.0668], ["C", 0.3333, 0.8333, 0.0668], ["C", 0.1667, 1.0, 0.0668], ["C", 0.3333, 0.3333, 0.0668], ["C", 0.5, 0.6667, 0.0668], ["C", 0.5, 0.1667, 0.0668], ["C", 0.6667, 0.5, 0.0668], ["C", 0.8333, 0.8333, 0.0668], ["C", 0.6667, 1.0, 0.0668], ["C", 0.8333, 0.3333, 0.0668], ["C", 0.0, 0.6667, 0.0668], ["C", 0.0, 0.1667, 0.0668], ["Si", 0.1667, 0.5, 0.107], ["Si", 0.3333, 0.8333, 0.107], ["Si", 0.1667, 1.0, 0.107], ["Si", 0.3333, 0.3333, 0.107], ["Si", 0.5, 0.6667, 0.107], ["Si", 0.5, 0.1667, 0.107], ["Si", 0.6667, 0.5, 0.107], ["Si", 0.8333, 0.8333, 0.107], ["Si", 0.6667, 1.0, 0.107], ["Si", 0.8333, 0.3333, 0.107], ["Si", 0.0, 0.6667, 0.107], ["Si", 0.0, 0.1667, 0.107], ["C", 0.1667, 0.6667, 0.1204], ["C", 0.3333, 0.0, 0.1204], ["C", 0.1667, 0.1667, 0.1204], ["C", 0.3333, 0.5, 0.1204], ["C", 0.5, 0.8333, 0.1204], ["C", 0.5, 0.3333, 0.1204], ["C", 0.6667, 0.6667, 0.1204], ["C", 0.8333, 0.0, 0.1204], ["C", 0.6667, 0.1667, 0.1204], ["C", 0.8333, 0.5, 0.1204], ["C", 0.0, 0.8333, 0.1204], ["C", 0.0, 0.3333, 0.1204], ["Si", 0.1667, 0.6667, 0.1605], ["Si", 0.3333, 0.0, 0.1605], ["Si", 0.1667, 0.1667, 0.1605], ["Si", 0.3333, 0.5, 0.1605], ["Si", 0.5, 0.8333, 0.1605], ["Si", 0.5, 0.3333, 0.1605], ["Si", 0.6667, 0.6667, 0.1605], ["Si", 0.8333, 0.0, 0.1605], ["Si", 0.6667, 0.1667, 0.1605], ["Si", 0.8333, 0.5, 0.1605], ["Si", 0.0, 0.8333, 0.1605], ["Si", 0.0, 0.3333, 0.1605], ["C", 1.0, 0.5, 0.1738], ["C", 0.1667, 0.8333, 0.1738], ["C", 0.0, 0.0, 0.1738], ["C", 0.1667, 0.3333, 0.1738], ["C", 0.3333, 0.6667, 0.1738], ["C", 0.3333, 0.1667, 0.1738], ["C", 0.5, 0.5, 0.1738], ["C", 0.6667, 0.8333, 0.1738], ["C", 0.5, 1.0, 0.1738], ["C", 0.6667, 0.3333, 0.1738], ["C", 0.8333, 0.6667, 0.1738], ["C", 0.8333, 0.1667, 0.1738], ["Si", 1.0, 0.5, 0.214], ["Si", 0.1667, 0.8333, 0.214], ["Si", 0.0, 0.0, 0.214], ["Si", 0.1667, 0.3333, 0.214], ["Si", 0.3333, 0.6667, 0.214], ["Si", 0.3333, 0.1667, 0.214], ["Si", 0.5, 0.5, 0.214], ["Si", 0.6667, 0.8333, 0.214], ["Si", 0.5, 1.0, 0.214], ["Si", 0.6667, 0.3333, 0.214], ["Si", 0.8333, 0.6667, 0.214], ["Si", 0.8333, 0.1667, 0.214], ["C", 0.1667, 0.6667, 0.2274], ["C", 0.3333, 0.0, 0.2274], ["C", 0.1667, 0.1667, 0.2274], ["C", 0.3333, 0.5, 0.2274], ["C", 0.5, 0.8333, 0.2274], ["C", 0.5, 0.3333, 0.2274], ["C", 0.6667, 0.6667, 0.2274], ["C", 0.8333, 0.0, 0.2274], ["C", 0.6667, 0.1667, 0.2274], ["C", 0.8333, 0.5, 0.2274], ["C", 0.0, 0.8333, 0.2274], ["C", 0.0, 0.3333, 0.2274], ["H", 0.1667, 0.6667, 0.2502], ["H", 0.3333, 0.0, 0.2502], ["H", 0.1667, 0.1667, 0.2502], ["H", 0.3333, 0.5, 0.2502], ["H", 0.5, 0.8333, 0.2502], ["H", 0.5, 0.3333, 0.2502], ["H", 0.6667, 0.6667, 0.2502], ["H", 0.8333, 0.0, 0.2502], ["H", 0.6667, 0.1667, 0.2502], ["H", 0.8333, 0.5, 0.2502], ["H", 0.0, 0.8333, 0.2502], ["H", 0.0, 0.3333, 0.2502], ["O", 0.6477, 0.894, 0.8429], ["Zn", 0.4124, 0.5767, 0.7006], ["O", 0.1672, 0.624, 0.7689], ["O", 0.5061, 0.5215, 0.6173], ["Zn", 0.1559, 0.0114, 0.944], ["O", 0.0083, 0.7126, 0.7293], ["Zn", 0.8368, 0.5116, 0.9479], ["Zn", 0.3199, 0.2509, 0.6921], ["Zn", 0.0545, 0.9119, 0.736], ["O", 0.8341, 0.5161, 0.6664], ["O", 0.7105, 0.0823, 0.726], ["O", 0.6111, 0.3888, 0.8191], ["O", 0.3289, 0.1732, 0.6178], ["O", 0.3416, 0.0201, 0.6692], ["Zn", 0.3399, 0.355, 0.6392], ["Zn", 0.3415, 0.4894, 0.9446], ["Ga", 0.3745, 0.0454, 0.7077], ["O", 0.9975, 0.9977, 0.965], ["O", 0.5004, 0.9917, 0.9643], ["Ga", 0.614, 0.0433, 0.8552], ["O", 0.2207, 0.0077, 0.906], ["O", 0.2763, 0.7396, 0.8366], ["O", 0.1273, 0.6531, 0.9007], ["O", 0.2571, 0.2314, 0.7969], ["Zn", 0.1557, 0.5079, 0.652], ["Zn", 0.0, 0.3278, 0.9456], ["Zn", 0.4935, 0.3329, 0.9418], ["Zn", 0.2112, 0.5808, 0.8061], ["Zn", 0.2433, 0.8965, 0.8384], ["Zn", 0.4469, 0.9175, 0.7638], ["O", 0.4673, 0.4734, 0.9176], ["Zn", 0.659, 0.3674, 0.6879], ["Zn", 0.497, 0.1755, 0.6425], ["O", 0.3955, 0.573, 0.8034], ["Zn", 0.3303, 0.843, 0.6489], ["Zn", 0.1699, 0.1851, 0.8371], ["O", 0.0005, 0.4987, 0.6179], ["O", 0.3456, 0.5272, 0.6633], ["O", 0.3346, 0.1674, 0.9644], ["O", 0.6803, 0.2039, 0.667], ["O", 0.8016, 0.3983, 0.7607], ["O", 0.6662, 0.6062, 0.863], ["O", 0.6594, 0.6904, 0.6641], ["Zn", 0.6691, 0.5251, 0.6439], ["O", 0.004, 0.5021, 0.964], ["Zn", 0.5158, 0.6658, 0.7675], ["O", 0.7156, 0.1465, 0.8208], ["O", 0.8428, 0.1558, 0.9632], ["O", 0.9976, 0.0054, 0.6179], ["Zn", 0.4606, 0.4771, 0.8763], ["Zn", 0.9175, 0.3086, 0.8312], ["Zn", 0.4606, 0.7152, 0.8324], ["Ga", 0.9312, 0.169, 0.8849], ["Zn", 0.1685, 0.0053, 0.6441], ["Zn", 0.9762, 0.8915, 0.8046], ["Zn", 0.0031, 0.181, 0.6418], ["O", 0.4808, 0.1105, 0.7761], ["Zn", 0.6656, 0.0155, 0.6426], ["Ga", 0.7239, 0.9839, 0.8063], ["O", 0.0156, 0.3385, 0.6784], ["Zn", 0.8191, 0.1802, 0.6902], ["O", 0.8954, 0.4478, 0.8537], ["Zn", 0.5293, 0.8436, 0.9404], ["O", 0.9953, 0.1893, 0.8485], ["O", 0.0055, 0.3412, 0.9048], ["O", 0.6623, 0.3427, 0.9646], ["O", 0.052, 0.3789, 0.8011], ["Zn", 0.377, 0.1591, 0.8798], ["O", 0.9031, 0.6846, 0.7992], ["Zn", 0.0912, 0.2374, 0.7829], ["Zn", 0.9812, 0.0006, 0.6875], ["O", 0.1519, 0.6791, 0.6649], ["O", 0.8788, 0.9106, 0.7231], ["O", 0.3192, 0.3903, 0.72], ["O", 0.5696, 0.8644, 0.7833], ["Zn", 0.0612, 0.9706, 0.8819], ["O", 0.1718, 0.8472, 0.6176], ["O", 0.3931, 0.9049, 0.7255], ["O", 0.8351, 0.1794, 0.6179], ["O", 0.5406, 0.722, 0.7259], ["Zn", 0.758, 0.5127, 0.8488], ["O", 0.4512, 0.0618, 0.8493], ["O", 0.3938, 0.8481, 0.9143], ["Zn", 0.6528, 0.7643, 0.8781], ["O", 0.1716, 0.344, 0.9646], ["Zn", 0.2046, 0.7132, 0.9387], ["O", 0.2395, 0.0842, 0.7256], ["Zn", 0.6958, 0.2582, 0.9058], ["O", 0.8351, 0.6747, 0.6168], ["Zn", 0.8267, 0.5486, 0.7346], ["Zn", 0.2989, 0.1158, 0.7688], ["Zn", 0.8325, 0.8418, 0.6416], ["Ga", 0.9733, 0.4875, 0.8896], ["Zn", 0.0034, 0.6746, 0.6365], ["Zn", 0.0093, 0.6873, 0.6888], ["Zn", 0.068, 0.7242, 0.7736], ["O", 0.5273, 0.2366, 0.7193], ["Zn", 0.5514, 0.1915, 0.8132], ["Zn", 0.4406, 0.4143, 0.8077], ["O", 0.8184, 0.6661, 0.9645], ["O", 0.1697, 0.8399, 0.9636], ["Zn", 0.6507, 0.6564, 0.9414], ["O", 0.8936, 0.0181, 0.7895], ["O", 0.9561, 0.0357, 0.9041], ["O", 0.1658, 0.3399, 0.6184], ["O", 0.4329, 0.6469, 0.8714], ["Zn", 0.8381, 0.9762, 0.9403], ["O", 0.7325, 0.1249, 0.8857], ["O", 0.6675, 0.8326, 0.9676], ["Zn", 0.1181, 0.3258, 0.7101], ["O", 0.3465, 0.2914, 0.8581], ["Zn", 0.8271, 0.3535, 0.6407], ["O", 0.1268, 0.9301, 0.776], ["O", 0.6774, 0.8154, 0.9167], ["O", 0.9943, 0.845, 0.6671], ["O", 0.5067, 0.505, 0.9684], ["O", 0.3463, 0.6816, 0.6184], ["Zn", 0.3077, 0.7199, 0.881], ["Zn", 0.6494, 0.2066, 0.7467], ["O", 0.6615, 0.3454, 0.6174], ["O", 0.6618, 0.8379, 0.6174], ["Zn", 0.0004, 0.427, 0.7632], ["Zn", 0.8525, 0.0485, 0.7459], ["O", 0.3349, 0.6605, 0.9634], ["O", 0.8359, 0.0304, 0.6666], ["O", 0.1051, 0.9627, 0.8419], ["O", 0.5596, 0.505, 0.771], ["Zn", 0.7334, 0.5139, 0.7879], ["O", 0.0145, 0.2575, 0.7461], ["Zn", 0.7146, 0.7301, 0.7047], ["Ga", 0.502, 0.6901, 0.6429], ["Zn", 0.5506, 0.8948, 0.706], ["O", 0.5037, 0.2041, 0.9123], ["Zn", 0.4977, 0.3995, 0.7362], ["O", 0.5008, 0.0111, 0.6183], ["O", 0.8122, 0.4592, 0.9094], ["O", 0.4849, 0.339, 0.6651], ["Zn", 0.4014, 0.0177, 0.931], ["O", 0.6711, 0.5331, 0.714], ["O", 0.1497, 0.1615, 0.6687], ["O", 0.5076, 0.8476, 0.6658]]}, "structure_after_r2scan": {"lattice_angstrom": [[9.228, 5.328, 0.0], [-9.228, 5.328, 0.0], [0.0, 0.0, 47.054]], "sites_fractional": [["Si", 0.9998, 0.4989, 0.5824], ["Si", 0.1684, 0.8369, 0.5824], ["Si", 0.999, 0.0009, 0.583], ["Si", 0.1654, 0.3346, 0.5832], ["Si", 0.3347, 0.6694, 0.5834], ["Si", 0.3309, 0.1675, 0.5828], ["Si", 0.5007, 0.5041, 0.5821], ["Si", 0.665, 0.8344, 0.5822], ["Si", 0.4993, 0.002, 0.5831], ["Si", 0.6648, 0.3355, 0.5826], ["Si", 0.8332, 0.668, 0.5817], ["Si", 0.8326, 0.1686, 0.5829], ["C", 0.167, 0.6679, 0.5699], ["C", 0.334, 0.0027, 0.5693], ["C", 0.1652, 0.168, 0.5696], ["C", 0.3323, 0.5014, 0.5697], ["C", 0.4995, 0.8355, 0.5693], ["C", 0.4982, 0.3351, 0.5695], ["C", 0.667, 0.6689, 0.5688], ["C", 0.8325, 0.0013, 0.5697], ["C", 0.6661, 0.1685, 0.5696], ["C", 0.8334, 0.5007, 0.5692], ["C", 0.0005, 0.8352, 0.5692], ["C", 0.9997, 0.3334, 0.5693], ["Si", 0.1668, 0.6668, 0.5293], ["Si", 0.3335, 0.0005, 0.5291], ["Si", 0.1663, 0.1669, 0.5293], ["Si", 0.3328, 0.5, 0.5293], ["Si", 0.4997, 0.8337, 0.5291], ["Si", 0.4994, 0.3334, 0.5292], ["Si", 0.6667, 0.667, 0.5288], ["Si", 0.8331, 0.0002, 0.5292], ["Si", 0.6665, 0.1668, 0.5293], ["Si", 0.8333, 0.4999, 0.529], ["Si", 0.0002, 0.8338, 0.5291], ["Si", 1.0, 0.3331, 0.5291], ["C", 0.1667, 0.5, 0.5156], ["C", 0.3333, 0.8333, 0.5156], ["C", 0.1667, 1.0, 0.5156], ["C", 0.3333, 0.3333, 0.5156], ["C", 0.5, 0.6667, 0.5156], ["C", 0.5, 0.1667, 0.5156], ["C", 0.6667, 0.5, 0.5156], ["C", 0.8333, 0.8333, 0.5156], ["C", 0.6667, 1.0, 0.5156], ["C", 0.8333, 0.3333, 0.5156], ["C", 0.0, 0.6667, 0.5156], ["C", 0.0, 0.1667, 0.5156], ["Si", 0.1667, 0.5, 0.4754], ["Si", 0.3333, 0.8333, 0.4754], ["Si", 0.1667, 1.0, 0.4754], ["Si", 0.3333, 0.3333, 0.4754], ["Si", 0.5, 0.6667, 0.4754], ["Si", 0.5, 0.1667, 0.4754], ["Si", 0.6667, 0.5, 0.4754], ["Si", 0.8333, 0.8333, 0.4754], ["Si", 0.6667, 1.0, 0.4754], ["Si", 0.8333, 0.3333, 0.4754], ["Si", 0.0, 0.6667, 0.4754], ["Si", 0.0, 0.1667, 0.4754], ["C", 0.1667, 0.6667, 0.462], ["C", 0.3333, 0.0, 0.462], ["C", 0.1667, 0.1667, 0.462], ["C", 0.3333, 0.5, 0.462], ["C", 0.5, 0.8333, 0.462], ["C", 0.5, 0.3333, 0.462], ["C", 0.6667, 0.6667, 0.462], ["C", 0.8333, 0.0, 0.462], ["C", 0.6667, 0.1667, 0.462], ["C", 0.8333, 0.5, 0.462], ["C", 0.0, 0.8333, 0.462], ["C", 0.0, 0.3333, 0.462], ["Si", 0.1667, 0.6667, 0.4219], ["Si", 0.3333, 0.0, 0.4219], ["Si", 0.1667, 0.1667, 0.4219], ["Si", 0.3333, 0.5, 0.4219], ["Si", 0.5, 0.8333, 0.4219], ["Si", 0.5, 0.3333, 0.4219], ["Si", 0.6667, 0.6667, 0.4219], ["Si", 0.8333, 0.0, 0.4219], ["Si", 0.6667, 0.1667, 0.4219], ["Si", 0.8333, 0.5, 0.4219], ["Si", 0.0, 0.8333, 0.4219], ["Si", 0.0, 0.3333, 0.4219], ["C", 1.0, 0.5, 0.4086], ["C", 0.1667, 0.8333, 0.4086], ["C", 0.0, 0.0, 0.4086], ["C", 0.1667, 0.3333, 0.4086], ["C", 0.3333, 0.6667, 0.4086], ["C", 0.3333, 0.1667, 0.4086], ["C", 0.5, 0.5, 0.4086], ["C", 0.6667, 0.8333, 0.4086], ["C", 0.5, 1.0, 0.4086], ["C", 0.6667, 0.3333, 0.4086], ["C", 0.8333, 0.6667, 0.4086], ["C", 0.8333, 0.1667, 0.4086], ["Si", 1.0, 0.5, 0.3684], ["Si", 0.1667, 0.8333, 0.3684], ["Si", 0.0, 0.0, 0.3684], ["Si", 0.1667, 0.3333, 0.3684], ["Si", 0.3333, 0.6667, 0.3684], ["Si", 0.3333, 0.1667, 0.3684], ["Si", 0.5, 0.5, 0.3684], ["Si", 0.6667, 0.8333, 0.3684], ["Si", 0.5, 1.0, 0.3684], ["Si", 0.6667, 0.3333, 0.3684], ["Si", 0.8333, 0.6667, 0.3684], ["Si", 0.8333, 0.1667, 0.3684], ["C", 0.1667, 0.6667, 0.355], ["C", 0.3333, 0.0, 0.355], ["C", 0.1667, 0.1667, 0.355], ["C", 0.3333, 0.5, 0.355], ["C", 0.5, 0.8333, 0.355], ["C", 0.5, 0.3333, 0.355], ["C", 0.6667, 0.6667, 0.355], ["C", 0.8333, 0.0, 0.355], ["C", 0.6667, 0.1667, 0.355], ["C", 0.8333, 0.5, 0.355], ["C", 0.0, 0.8333, 0.355], ["C", 0.0, 0.3333, 0.355], ["H", 0.1667, 0.6667, 0.3322], ["H", 0.3333, 0.0, 0.3322], ["H", 0.1667, 0.1667, 0.3322], ["H", 0.3333, 0.5, 0.3322], ["H", 0.5, 0.8333, 0.3322], ["H", 0.5, 0.3333, 0.3322], ["H", 0.6667, 0.6667, 0.3322], ["H", 0.8333, 0.0, 0.3322], ["H", 0.6667, 0.1667, 0.3322], ["H", 0.8333, 0.5, 0.3322], ["H", 0.0, 0.8333, 0.3322], ["H", 0.0, 0.3333, 0.3322], ["Si", 0.0014, 0.4986, 0.9995], ["Si", 0.168, 0.8328, 0.9987], ["Si", 0.9987, 0.9976, 0.0001], ["Si", 0.1671, 0.3312, 1.0], ["Si", 0.3343, 0.6628, 0.9992], ["Si", 0.3327, 0.1643, 0.9996], ["Si", 0.5025, 0.4994, 0.0018], ["Si", 0.6667, 0.8328, 0.0023], ["Si", 0.499, 0.9966, 0.9985], ["Si", 0.6638, 0.3303, 0.9992], ["Si", 0.8333, 0.6662, 0.9999], ["Si", 0.8318, 0.1611, 0.9983], ["C", 0.1679, 0.6655, 0.0121], ["C", 0.3336, 0.9983, 0.0126], ["C", 0.1663, 0.1647, 0.013], ["C", 0.3335, 0.4979, 0.0134], ["C", 0.4979, 0.8306, 0.0133], ["C", 0.4991, 0.3305, 0.0135], ["C", 0.6685, 0.6663, 0.0143], ["C", 0.8341, 0.9994, 0.0138], ["C", 0.6664, 0.1642, 0.0119], ["C", 0.8336, 0.4982, 0.0124], ["C", 0.0011, 0.8316, 0.0128], ["C", 0.9987, 0.3306, 0.0123], ["Si", 0.1671, 0.6668, 0.053], ["Si", 0.3334, 0.9996, 0.053], ["Si", 0.1667, 0.1663, 0.0533], ["Si", 0.3331, 0.4997, 0.0535], ["Si", 0.4989, 0.8327, 0.0534], ["Si", 0.4996, 0.3322, 0.0535], ["Si", 0.6673, 0.6666, 0.054], ["Si", 0.8338, 0.0005, 0.0536], ["Si", 0.6666, 0.1661, 0.0527], ["Si", 0.8334, 0.4995, 0.0531], ["Si", 0.0003, 0.833, 0.0532], ["Si", 0.9992, 0.3325, 0.053], ["C", 0.1667, 0.5, 0.0668], ["C", 0.3333, 0.8333, 0.0668], ["C", 0.1667, 1.0, 0.0668], ["C", 0.3333, 0.3333, 0.0668], ["C", 0.5, 0.6667, 0.0668], ["C", 0.5, 0.1667, 0.0668], ["C", 0.6667, 0.5, 0.0668], ["C", 0.8333, 0.8333, 0.0668], ["C", 0.6667, 1.0, 0.0668], ["C", 0.8333, 0.3333, 0.0668], ["C", 0.0, 0.6667, 0.0668], ["C", 0.0, 0.1667, 0.0668], ["Si", 0.1667, 0.5, 0.107], ["Si", 0.3333, 0.8333, 0.107], ["Si", 0.1667, 1.0, 0.107], ["Si", 0.3333, 0.3333, 0.107], ["Si", 0.5, 0.6667, 0.107], ["Si", 0.5, 0.1667, 0.107], ["Si", 0.6667, 0.5, 0.107], ["Si", 0.8333, 0.8333, 0.107], ["Si", 0.6667, 1.0, 0.107], ["Si", 0.8333, 0.3333, 0.107], ["Si", 0.0, 0.6667, 0.107], ["Si", 0.0, 0.1667, 0.107], ["C", 0.1667, 0.6667, 0.1204], ["C", 0.3333, 0.0, 0.1204], ["C", 0.1667, 0.1667, 0.1204], ["C", 0.3333, 0.5, 0.1204], ["C", 0.5, 0.8333, 0.1204], ["C", 0.5, 0.3333, 0.1204], ["C", 0.6667, 0.6667, 0.1204], ["C", 0.8333, 0.0, 0.1204], ["C", 0.6667, 0.1667, 0.1204], ["C", 0.8333, 0.5, 0.1204], ["C", 0.0, 0.8333, 0.1204], ["C", 0.0, 0.3333, 0.1204], ["Si", 0.1667, 0.6667, 0.1605], ["Si", 0.3333, 0.0, 0.1605], ["Si", 0.1667, 0.1667, 0.1605], ["Si", 0.3333, 0.5, 0.1605], ["Si", 0.5, 0.8333, 0.1605], ["Si", 0.5, 0.3333, 0.1605], ["Si", 0.6667, 0.6667, 0.1605], ["Si", 0.8333, 0.0, 0.1605], ["Si", 0.6667, 0.1667, 0.1605], ["Si", 0.8333, 0.5, 0.1605], ["Si", 0.0, 0.8333, 0.1605], ["Si", 0.0, 0.3333, 0.1605], ["C", 1.0, 0.5, 0.1738], ["C", 0.1667, 0.8333, 0.1738], ["C", 0.0, 0.0, 0.1738], ["C", 0.1667, 0.3333, 0.1738], ["C", 0.3333, 0.6667, 0.1738], ["C", 0.3333, 0.1667, 0.1738], ["C", 0.5, 0.5, 0.1738], ["C", 0.6667, 0.8333, 0.1738], ["C", 0.5, 1.0, 0.1738], ["C", 0.6667, 0.3333, 0.1738], ["C", 0.8333, 0.6667, 0.1738], ["C", 0.8333, 0.1667, 0.1738], ["Si", 1.0, 0.5, 0.214], ["Si", 0.1667, 0.8333, 0.214], ["Si", 0.0, 0.0, 0.214], ["Si", 0.1667, 0.3333, 0.214], ["Si", 0.3333, 0.6667, 0.214], ["Si", 0.3333, 0.1667, 0.214], ["Si", 0.5, 0.5, 0.214], ["Si", 0.6667, 0.8333, 0.214], ["Si", 0.5, 1.0, 0.214], ["Si", 0.6667, 0.3333, 0.214], ["Si", 0.8333, 0.6667, 0.214], ["Si", 0.8333, 0.1667, 0.214], ["C", 0.1667, 0.6667, 0.2274], ["C", 0.3333, 0.0, 0.2274], ["C", 0.1667, 0.1667, 0.2274], ["C", 0.3333, 0.5, 0.2274], ["C", 0.5, 0.8333, 0.2274], ["C", 0.5, 0.3333, 0.2274], ["C", 0.6667, 0.6667, 0.2274], ["C", 0.8333, 0.0, 0.2274], ["C", 0.6667, 0.1667, 0.2274], ["C", 0.8333, 0.5, 0.2274], ["C", 0.0, 0.8333, 0.2274], ["C", 0.0, 0.3333, 0.2274], ["H", 0.1667, 0.6667, 0.2502], ["H", 0.3333, 0.0, 0.2502], ["H", 0.1667, 0.1667, 0.2502], ["H", 0.3333, 0.5, 0.2502], ["H", 0.5, 0.8333, 0.2502], ["H", 0.5, 0.3333, 0.2502], ["H", 0.6667, 0.6667, 0.2502], ["H", 0.8333, 0.0, 0.2502], ["H", 0.6667, 0.1667, 0.2502], ["H", 0.8333, 0.5, 0.2502], ["H", 0.0, 0.8333, 0.2502], ["H", 0.0, 0.3333, 0.2502], ["O", 0.6379, 0.8628, 0.8434], ["Zn", 0.4052, 0.5537, 0.7006], ["O", 0.1609, 0.5912, 0.7678], ["O", 0.505, 0.5159, 0.6173], ["Zn", 0.1532, 0.0079, 0.9442], ["O", 0.0045, 0.6885, 0.7285], ["Zn", 0.8328, 0.5013, 0.9476], ["Zn", 0.321, 0.2275, 0.6911], ["Zn", 0.0487, 0.8863, 0.7361], ["O", 0.8298, 0.5023, 0.6665], ["O", 0.7051, 0.059, 0.7257], ["O", 0.603, 0.3546, 0.8195], ["O", 0.3256, 0.167, 0.618], ["O", 0.3368, 0.0099, 0.6691], ["Zn", 0.3406, 0.3493, 0.6386], ["Zn", 0.3378, 0.4788, 0.9445], ["Ga", 0.3687, 0.0217, 0.7077], ["O", 0.995, 0.994, 0.9652], ["O", 0.4973, 0.9841, 0.9639], ["Ga", 0.6081, 0.0144, 0.8561], ["O", 0.2157, 0.9923, 0.9063], ["O", 0.2648, 0.7097, 0.8357], ["O", 0.1171, 0.6326, 0.9012], ["O", 0.2472, 0.2009, 0.796], ["Zn", 0.1547, 0.4982, 0.6499], ["Zn", 0.9995, 0.3218, 0.9461], ["Zn", 0.4872, 0.3168, 0.9409], ["Zn", 0.2023, 0.5487, 0.8054], ["Zn", 0.2341, 0.867, 0.8389], ["Zn", 0.4468, 0.8901, 0.763], ["O", 0.4205, 0.4184, 0.9163], ["Zn", 0.6553, 0.3515, 0.6877], ["Zn", 0.4942, 0.1657, 0.6418], ["O", 0.3879, 0.5439, 0.8041], ["Zn", 0.3275, 0.8325, 0.6475], ["Zn", 0.1573, 0.1524, 0.8359], ["O", 0.9982, 0.4928, 0.6176], ["O", 0.3426, 0.5159, 0.663], ["O", 0.3304, 0.161, 0.9645], ["O", 0.6769, 0.1911, 0.6668], ["O", 0.7961, 0.3702, 0.7601], ["O", 0.6442, 0.5675, 0.8629], ["O", 0.6567, 0.6776, 0.6641], ["Zn", 0.6692, 0.5151, 0.6432], ["O", 0.0051, 0.4997, 0.9636], ["Zn", 0.5102, 0.636, 0.7679], ["O", 0.7083, 0.1157, 0.8213], ["O", 0.8382, 0.1518, 0.963], ["O", 0.9972, 0.0004, 0.6181], ["Zn", 0.4346, 0.4406, 0.8762], ["Zn", 0.9101, 0.2813, 0.831], ["Zn", 0.4487, 0.6874, 0.833], ["Ga", 0.9262, 0.1475, 0.8854], ["Zn", 0.1635, 0.9957, 0.6436], ["Zn", 0.9678, 0.8601, 0.8034], ["Zn", 0.9999, 0.1726, 0.6422], ["O", 0.475, 0.0802, 0.776], ["Zn", 0.6626, 0.0052, 0.6419], ["Ga", 0.7172, 0.9533, 0.8071], ["O", 0.0087, 0.3239, 0.6774], ["Zn", 0.8131, 0.1639, 0.69], ["O", 0.8856, 0.4201, 0.8537], ["Zn", 0.5209, 0.8297, 0.9411], ["O", 0.9886, 0.1631, 0.849], ["O", 0.9977, 0.3206, 0.9049], ["O", 0.6584, 0.3367, 0.9643], ["O", 0.0423, 0.3465, 0.8004], ["Zn", 0.3752, 0.1388, 0.8797], ["O", 0.8946, 0.6567, 0.7953], ["Zn", 0.0868, 0.2109, 0.781], ["Zn", 0.9715, 0.9796, 0.6876], ["O", 0.1505, 0.6679, 0.664], ["O", 0.8736, 0.885, 0.7232], ["O", 0.3152, 0.3658, 0.7192], ["O", 0.5653, 0.8356, 0.7833], ["Zn", 0.0555, 0.9495, 0.8822], ["O", 0.1717, 0.8423, 0.6174], ["O", 0.3893, 0.8816, 0.7251], ["O", 0.8335, 0.1725, 0.6181], ["O", 0.5347, 0.698, 0.7262], ["Zn", 0.737, 0.471, 0.8511], ["O", 0.4435, 0.0299, 0.8499], ["O", 0.3865, 0.8296, 0.914], ["Zn", 0.6354, 0.725, 0.8796], ["O", 0.1683, 0.3379, 0.9649], ["Zn", 0.1927, 0.6956, 0.9398], ["O", 0.2339, 0.058, 0.7262], ["Zn", 0.6933, 0.2318, 0.9087], ["O", 0.8336, 0.6686, 0.6168], ["Zn", 0.823, 0.5274, 0.7359], ["Zn", 0.2941, 0.0864, 0.7686], ["Zn", 0.8289, 0.8319, 0.641], ["Ga", 0.9651, 0.4657, 0.8896], ["Zn", 0.0037, 0.6688, 0.6356], ["Zn", 0.0039, 0.6676, 0.6879], ["Zn", 0.0677, 0.697, 0.7723], ["O", 0.5206, 0.2142, 0.719], ["Zn", 0.5422, 0.1565, 0.8136], ["Zn", 0.431, 0.3826, 0.8089], ["O", 0.8259, 0.6622, 0.9646], ["O", 0.1701, 0.8357, 0.9633], ["Zn", 0.6644, 0.6649, 0.9455], ["O", 0.8861, 0.9886, 0.7895], ["O", 0.9519, 0.0158, 0.9049], ["O", 0.1636, 0.3343, 0.6187], ["O", 0.4176, 0.6165, 0.8718], ["Zn", 0.835, 0.9718, 0.941], ["O", 0.7272, 0.1006, 0.8863], ["O", 0.6692, 0.8347, 0.9676], ["Zn", 0.114, 0.2949, 0.707], ["O", 0.3403, 0.2607, 0.8549], ["Zn", 0.8258, 0.3437, 0.6404], ["O", 0.1239, 0.9006, 0.7763], ["O", 0.6678, 0.794, 0.9169], ["O", 0.9922, 0.8317, 0.6666], ["O", 0.5098, 0.5051, 0.967], ["O", 0.3441, 0.6747, 0.6184], ["Zn", 0.2984, 0.6929, 0.8825], ["Zn", 0.6417, 0.1813, 0.7462], ["O", 0.6606, 0.3394, 0.6175], ["O", 0.6599, 0.831, 0.6175], ["Zn", 0.9933, 0.3953, 0.7622], ["Zn", 0.8448, 0.0222, 0.7454], ["O", 0.3342, 0.6536, 0.9633], ["O", 0.8312, 0.0151, 0.6665], ["O", 0.0937, 0.9308, 0.8423], ["O", 0.5507, 0.4738, 0.7718], ["Zn", 0.7242, 0.4798, 0.7889], ["O", 0.0106, 0.2294, 0.7443], ["Zn", 0.7087, 0.7063, 0.7045], ["Ga", 0.4999, 0.6796, 0.6426], ["Zn", 0.5464, 0.8708, 0.7053], ["O", 0.5007, 0.1829, 0.912], ["Zn", 0.4916, 0.3764, 0.7361], ["O", 0.4984, 0.0042, 0.6182], ["O", 0.804, 0.4365, 0.9095], ["O", 0.4836, 0.3276, 0.6647], ["Zn", 0.3891, 0.9972, 0.9312], ["O", 0.6681, 0.5119, 0.7149], ["O", 0.1402, 0.1498, 0.6712], ["O", 0.5045, 0.8362, 0.6653]]}, "definitions": "The barrier for holes is the channel's valence edge less the insulator's, and that for electrons is the insulator's conduction edge less the channel's. By our own rule, the glass's valence edge passes over one filled level for every 20 anions, which in oxides usually puts it 0.2 to 0.7 eV under the highest, and with nitrogen can put it further. Its conduction edge passes over up to as many empty levels that are spread over fewer than ten atoms.", "run_times": ["r²SCAN and HSE06 on the channel's crystal (8 atoms): 8 s on 16 vCPUs (Intel Xeon).", "melt, quench and vibrations of the glass with PET-MAD, 6 runs (131 atoms): 1,532 to 5,170 s each on 4 vCPUs (AMD EPYC, Intel Xeon).", "r²SCAN relaxation of the glass in the DFT code, 6 runs (131 atoms): 187 to 1,003 s each on 16 vCPUs (AMD EPYC, Intel Xeon).", "levels of the glass in the DFT code, once with HSE06 and twice with dielectric-dependent PBE0, 6 runs (131 atoms): 828 to 1,138 s each on 16 vCPUs (Intel Xeon).", "melt and quench of the insulator on the channel with PET-MAD, 10 runs (309 atoms): 700 to 1,623 s each on 16 vCPUs (AMD EPYC, Intel Xeon).", "r²SCAN relaxation of the stack in the DFT code, 10 runs (405 atoms): 390 to 910 s each on 16 vCPUs (AMD EPYC, Intel Xeon)."]}